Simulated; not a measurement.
{"formula": "FeGa3", "space_group": "P4_2/mnm", "property": "relaxed structure and ground state", "method": {"name": "rev-vdW-DF2", "program": "VASP 6.6.1", "in_general": "The crystal is relaxed with density functional theory in VASP, a plane-wave PAW code, using rev-vdW-DF2, a nonlocal van der Waals functional, with spin. DFT starts from a learned potential's guess (PET-MAD or PET-OMat) where that lies near the starting structure, and from the starting structure too where the guess goes far. A few collinear magnetic orders are tried wherever a moment survives, and the relaxation keeps the starting symmetry unless such an order lowers it. All this is at 0 K, for perfectly ordered crystals, without zero-point energy, spin–orbit coupling or a Hubbard U. VASP gives the energies, forces and stresses, and our own optimiser moves the atoms and the cell, with the stress corrected for the finite cutoff."}, "values": {"volume_Å3_per_atom": 15.9, "density_g_per_cm3": 6.92, "formation_energy_eV_per_atom": -0.229, "band_gap_eV": 0.44, "least_direct_gap_eV": 0.67, "magnetic_order": "none"}, "structure": {"cell": {"a": 6.236, "c": 6.544}, "sites": [["Fe", "4f", 0.1567, 0.1567, 0], ["Ga", "4c", 0, 0.5, 0], ["Ga", "8j", 0.3447, 0.3447, 0.2626]], "relaxed_in": "rev-vdW-DF2", "starting_structure": "a measured one from the Crystallography Open Database", "before_relaxation": {"space_group": "P4_2/mnm", "cell": {"a": 6.263, "c": 6.555}, "sites": [["Fe", "4f", 0.1563, 0.1563, 0], ["Ga", "4c", 0, 0.5, 0], ["Ga", "8j", 0.3444, 0.3444, 0.262]]}}, "measured": ["Measured at an unlisted temperature: a = 6.263 Å and c = 6.555 Å (Häussermann et al., Journal of Solid State Chemistry 165, 94, 2002; COD 1534868). The relaxed volume is 1.0% smaller. In the measured cell, the relaxed fractional coordinates put every atom within 0.01 Å of its measured place."], "notes_on_the_results": {"notes": ["Relaxed FeGa₃: space group P4_2/mnm, 16 atoms in the primitive cell, 15.90 Å³ per atom, 6.92 g/cm³", "Neighbours: Fe has 8 Ga (2 at 2.35, 2 at 2.39 and 4 at 2.49 Å) and 1 Fe at 2.76 Å. Ga1 has 2 Fe at 2.35 Å (180° apart) and 8 Ga (4 at 2.82 and 4 at 2.92 Å). Ga2 has 3 Fe (1 at 2.39 and 2 at 2.49 Å) and 5 Ga (1 at 2.74, 2 at 2.82 and 2 at 2.92 Å).", "Formation energy: −0.229 eV per atom, from ferromagnetic bcc Fe (space group Im-3m) and α-Ga (space group Cmce).", "Magnetism: no moments survive from a start with parallel spins.", "Band gap (rev-vdW-DF2): 0.44 eV, indirect, from a point near k = (0.49, 0.39, 0.5) to a point near k = (0, 0, 0.39). The least direct gap is 0.67 eV, at a point near k = (0, 0, 0.38). Here k is in the reciprocal axes of the conventional cell."]}, "run_times": {"this_calculation": ["VASP, rev-vdW-DF2 single point, 3 runs (16 atoms): from 65 s (3×3×3 k-mesh, spin-polarised, light settings) to 2.0 min (128 k-points) on 32 vCPUs (AMD EPYC), summing to 4.3 min.", "The learned potential PET-OMat, finite-difference Hessian to precondition DFT's relaxation (16 atoms): 9 s on 4 vCPUs (AMD EPYC).", "VASP, rev-vdW-DF2 relaxation (16 atoms, 36 k-points, 4 steps): 3.5 min on 32 vCPUs (AMD EPYC).", "VASP, rev-vdW-DF2 single point with band energies (16 atoms, 5×5×5 k-mesh, bands at 105 k-points): 6.2 min on 32 vCPUs (AMD EPYC).", "Together these used 7.5 vCPU-hours."]}}